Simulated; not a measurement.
{"formula": "CaSnB2S6", "space_group": "R-3", "property": "band gap under pressure", "method": {"name": "r²SCAN, from cells of slightly less and more volume with the shape and atoms relaxed, at 0 K", "program": "dft", "known_error": "In our tests of r²SCAN on nine mostly stiff crystals without moments, the gap's dE/d ln V was on average 1.0 eV from the measured one and its dE/dP 7 meV per GPa, though a soft crystal's error per GPa can be many times that."}, "notes": ["The slopes leave out spin–orbit coupling, which can change them.", "The remaining notes are on the crystal's structure and ground state.", "The gap in r²SCAN is typically 20 to 30% too narrow, by our tests."], "values": {"gap_slope_with_pressure_meV_per_GPa": 20.4, "gap_slope_with_log_volume_eV": -1.08, "least_direct_gap_slope_with_log_volume_eV": -2.37, "hydrostatic_bulk_modulus_GPa": 53.0}, "structure": {"cell": {"a": 6.062, "c": 19.936}, "sites": [["Ca", "3a", 0, 0, 0], ["Sn", "3b", 0, 0, 0.5], ["B", "6c", 0, 0, 0.2381], ["S", "18f", 0.0118, 0.3039, 0.2429]], "relaxed_in": "r²SCAN", "starting_structure": "a calculated one from the Open Quantum Materials Database"}, "ground_state": {"method": "r²SCAN", "program": "dft", "energy_above_hull_meV_per_atom": 74, "band_gap_eV": 1.3, "band_gap_with_spin_orbit_eV": 1.28, "magnetic_order": "none"}, "notes_on_the_results": {"notes": ["With 2% less and more volume (steps of 0.02 in ln V), and the shape and atoms relaxed, the pressure changes by +1.11 and −1.01 GPa, which is a bulk modulus of 53.0 GPa. Each 1% of volume changes a by 0.19% and c by 0.61%.", "The r²SCAN gap changes by +20 meV when squeezed and by −23 meV when stretched, so dE/d ln V is −1.08 eV and dE/dP is 20.4 meV per GPa.", "The least direct gap changes by +47 meV when squeezed and by −48 meV when stretched, so its dE/d ln V is −2.37 eV and its dE/dP is 44.8 meV per GPa."]}, "run_times": {"this_property": ["r²SCAN relaxation in a fixed cell, 5 runs (10 atoms, 196 k-points): from 7 s (1 step) to 11 s (4 steps) on 16 vCPUs (AMD EPYC), summing to 47 s.", "r²SCAN single point with band energies, 3 runs (10 atoms): from 10 s (4×4×4 k-mesh, bands at 35 k-points) to 11 s (50 k-points, bands at 39 k-points) on 4 vCPUs (AMD EPYC), summing to 32 s.", "Together these used 15 vCPU-minutes."]}}